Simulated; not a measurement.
{"formula": "PdS", "space_group": "P4_2/m", "property": "relaxed structure and ground state", "method": {"name": "revPBE+D3", "program": "dft", "in_general": "The crystal is relaxed with density functional theory in a plane-wave PAW code, using revPBE+D3, with spin. That is revPBE, a GGA functional, with the D3(BJ) correction for dispersion forces. DFT starts from a learned potential's guess (PET-MAD or PET-OMat) where that lies near the starting structure, and from the starting structure too where the guess goes far. A few collinear magnetic orders are tried wherever a moment survives, and the relaxation keeps the starting symmetry unless such an order lowers it. All this is at 0 K, for perfectly ordered crystals, without zero-point energy, spin–orbit coupling or a Hubbard U."}, "values": {"volume_Å3_per_atom": 16.79, "density_g_per_cm3": 6.85, "formation_energy_eV_per_atom": -0.403, "band_gap_eV": 0.0, "magnetic_order": "none"}, "structure": {"cell": {"a": 6.392, "c": 6.576}, "sites": [["Pd", "2c", 0, 0.5, 0], ["Pd", "2e", 0, 0, 0.25], ["Pd", "4j", 0.4715, 0.2587, 0], ["S", "8k", 0.1952, 0.3064, 0.2293]], "relaxed_in": "revPBE+D3", "starting_structure": "a measured one from the Crystallography Open Database", "before_relaxation": {"space_group": "P4_2/m", "cell": {"a": 6.429, "c": 6.611}, "sites": [["Pd", "2c", 0, 0.5, 0], ["Pd", "2e", 0, 0, 0.25], ["Pd", "4j", 0.4678, 0.2571, 0], ["S", "8k", 0.1936, 0.3075, 0.229]]}}, "measured": ["Measured at an unlisted temperature: a = 6.429 Å and c = 6.611 Å (Brese et al., Acta Crystallographica C, 1985; COD 9013399). The relaxed volume is 1.7% smaller. In the measured cell, the relaxed fractional coordinates put every atom within 0.03 Å of its measured place."], "notes_on_the_results": {"notes": ["Relaxed PdS: space group P4_2/m, 16 atoms in the primitive cell, 16.79 Å³ per atom, 6.85 g/cm³", "Neighbours: Pd1 has 8 S (4 at 2.32 and 4 at 3.29 Å) [PdS₄ square, angles 81 to 99°]. Pd2 has 4 S at 2.33 Å [PdS₄ square]. Pd3 has 4 S (2 at 2.31 and 2 at 2.34 Å) [PdS₄ square, angles 80 to 101°]. S has 5 Pd (4 at 2.31 to 2.34 and 1 at 3.29 Å). The shortest Pd–Pd distance is 3.11 Å.", "Formation energy: −0.403 eV per atom, from fcc Pd (space group Fm-3m) and orthorhombic S₈ (space group Fddd).", "Magnetism: no moments. No lower state came from starting with parallel spins.", "Band gap (revPBE+D3): none, or under 0.05 eV, as the valence and conduction bands touch or nearly do. The density of states at the Fermi level, averaged over about 0.1 eV, is under 0.02 per eV per atom."]}, "run_times": {"this_calculation": ["revPBE+D3 single point, 5 runs (16 atoms): from 7 s (36 k-points, spin-polarised) to 16 s (320 k-points) on 4 vCPUs (AMD EPYC), summing to 57 s.", "revPBE+D3 relaxation (16 atoms, 128 k-points, 5 steps): 6 s on 16 vCPUs (AMD EPYC).", "revPBE+D3 single point with band energies, 2 runs (16 atoms, 180 k-points): 11 s (bands at 121 k-points) and 26 s (bands at 411 k-points) on 16 vCPUs.", "revPBE+D3 single point with band energies (16 atoms, 180 k-points, bands at 12 k-points): 9 s on 4 vCPUs (AMD EPYC).", "s-dftd3, D3 dispersion energies at several volumes (16 atoms): 1 s on 4 vCPUs (Intel Xeon).", "Together these used 16 vCPU-minutes."]}}